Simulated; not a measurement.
{"series": "Exchange of hydroxide, oxide or water for H₃PO₄, to give M(VI) with 2 × phosphate, at a net charge of −1", "what_changes": "the element M", "about": "These values are gathered from the members' own records, and the series may have further members that aren't given here. A pair of members is compared in the methods that have both. The methods disagree on it if two put it in opposite orders, each by more than any stated margin, and it's otherwise too close to tell if one is within that margin. Signs are counted likewise. A percentage is null where the mean size is within the margin. Agreement between methods doesn't show that they're right.", "quantities": [{"quantity": "log₁₀ K of exchange, with 12 outer waters", "methods_and_checks": ["Single points in def2-TZVPD and SMD water, with any CCSD(T) in a local approximation (DLPNO) and near its basis limit, on B3LYP-D4's structures and vibrations of the lowest forms that a learned potential proposed, at 25 °C. Any CCSD(T) has ωB97M-V's outer waters. All methods share their arrangements, which scatter by about 6 kJ/mol a solute, so small differences between members may be chance. We found too few measured constants of this sort to check it. As a rough guide, this is the check of our binding constants. Against 553 binding constants that were measured, or follow from measured constants, ωB97M-V's values with 12 outer waters were 2.5 powers of ten off on average (50% of their mean size), with a mean error of +1.8.", {"for": ["Mo", "W"], "about": "The local approximation can err more for a metal's oxo ions than for other species. On seven such reactions it was within 0.04 eV of canonical CCSD(T) for four, and off by 1.0, 2.2 and 2.3 powers of ten for the rest, the last being for HMnO₄'s pKa with no outer waters, which it puts at −2.0 against the canonical −4.3 (about 50% off)."}], "members": [{"member": "Mo", "note": "[MoO₂(HPO₄)(OH)(H₂O)₂]⁻ + H₃PO₄ ⇌ [MoO₂(H₂PO₄)₂(OH)(H₂O)]⁻ + H₂O.", "ωB97M-V": 0.0, "PBE0-D3(BJ)": -2.1, "r²SCAN-D4": -3.4, "CCSD(T)": 1.3}, {"member": "Te", "note": "[Te(HPO₄)(OH)₅]⁻ + H₃PO₄ ⇌ [TeO(H₂PO₄)₂(OH)₃]⁻ + H₂O. Its record lists a doubt.", "ωB97M-V": -0.8, "PBE0-D3(BJ)": 0.6, "r²SCAN-D4": -1.2}, {"member": "W", "note": "[WO₂(HPO₄)(OH)(H₂O)₂]⁻ + H₃PO₄ ⇌ [WO₂(H₂PO₄)₂(OH)(H₂O)]⁻ + H₂O.", "ωB97M-V": -1.2, "PBE0-D3(BJ)": -1.8, "r²SCAN-D4": -3.1, "CCSD(T)": -1.4}], "agreement": {"margin": 0.5, "all methods": {"on_each_member's_sign": {"agree": 1, "disagree": 2}, "on_each_pair's_order": {"agree": 0, "disagree": 1, "too_close_to_tell": 2}}, "PBE0-D3(BJ) against ωB97M-V": {"on_each_member's_sign": {"agree": 1, "disagree": 1, "too_close_to_tell": 1}, "on_each_pair's_order": {"agree": 0, "disagree": 1, "too_close_to_tell": 2}, "mean_difference": -0.433, "mean_absolute_difference_as_percent_of_the_mean_size": 205.0, "mean_absolute_difference_in_changes_between_members_as_percent_of_their_mean_size": 291.7}, "r²SCAN-D4 against ωB97M-V": {"on_each_member's_sign": {"agree": 2, "disagree": 0, "too_close_to_tell": 1}, "on_each_pair's_order": {"agree": 0, "disagree": 1, "too_close_to_tell": 2}, "mean_difference": -1.9, "mean_absolute_difference_as_percent_of_the_mean_size": 285.0, "mean_absolute_difference_in_changes_between_members_as_percent_of_their_mean_size": 250.0}, "CCSD(T) against ωB97M-V": {"on_each_member's_sign": {"agree": 1, "disagree": 0, "too_close_to_tell": 1}, "on_each_pair's_order": {"agree": 1, "disagree": 0}, "mean_difference": 0.55, "mean_absolute_difference_as_percent_of_the_mean_size": 125.0, "mean_absolute_difference_in_changes_between_members_as_percent_of_their_mean_size": 125.0}}}, {"quantity": "log₁₀ K of exchange, with no outer waters", "methods_and_checks": ["Single points in def2-TZVPD and SMD water, with any CCSD(T) in a local approximation (DLPNO) and near its basis limit, on B3LYP-D4's structures and vibrations of the lowest forms that a learned potential proposed, at 25 °C. Each species' form was chosen by ωB97M-V, allowing for outer waters, and so needn't be its lowest without them, or in another method. We found too few measured constants of this sort to check it. As a rough guide, this is the check of our binding constants. Against 553 binding constants that were measured, or follow from measured constants, ωB97M-V's values with no outer waters were 9.3 powers of ten off on average (185% of their mean size), with a mean error of +9.3.", {"for": ["Mo", "W"], "about": "The local approximation can err more for a metal's oxo ions than for other species. On seven such reactions it was within 0.04 eV of canonical CCSD(T) for four, and off by 1.0, 2.2 and 2.3 powers of ten for the rest, the last being for HMnO₄'s pKa with no outer waters, which it puts at −2.0 against the canonical −4.3 (about 50% off)."}], "members": [{"member": "Mo", "note": "[MoO₂(HPO₄)(OH)(H₂O)₂]⁻ + H₃PO₄ ⇌ [MoO₂(H₂PO₄)₂(OH)(H₂O)]⁻ + H₂O.", "ωB97M-V": 5.7, "PBE0-D3(BJ)": 5.4, "r²SCAN-D4": 4.5, "LC-ωPBE-D3(BJ)": 6.5, "CCSD(T)": 6.9}, {"member": "Te", "note": "[Te(HPO₄)(OH)₅]⁻ + H₃PO₄ ⇌ [TeO(H₂PO₄)₂(OH)₃]⁻ + H₂O. Its record lists a doubt.", "ωB97M-V": 1.3, "PBE0-D3(BJ)": 2.9, "r²SCAN-D4": 2.2, "LC-ωPBE-D3(BJ)": 2.4}, {"member": "W", "note": "[WO₂(HPO₄)(OH)(H₂O)₂]⁻ + H₃PO₄ ⇌ [WO₂(H₂PO₄)₂(OH)(H₂O)]⁻ + H₂O.", "ωB97M-V": 6.9, "PBE0-D3(BJ)": 7.3, "r²SCAN-D4": 6.6, "LC-ωPBE-D3(BJ)": 7.8, "CCSD(T)": 6.7}], "agreement": {"margin": 0.5, "all methods": {"on_each_member's_sign": {"agree": 3, "disagree": 0}, "on_each_pair's_order": {"agree": 2, "disagree": 0, "too_close_to_tell": 1}}, "PBE0-D3(BJ) against ωB97M-V": {"on_each_member's_sign": {"agree": 3, "disagree": 0}, "on_each_pair's_order": {"agree": 3, "disagree": 0}, "mean_difference": 0.567, "mean_absolute_difference_as_percent_of_the_mean_size": 16.5, "mean_absolute_difference_in_changes_between_members_as_percent_of_their_mean_size": 33.9}, "r²SCAN-D4 against ωB97M-V": {"on_each_member's_sign": {"agree": 3, "disagree": 0}, "on_each_pair's_order": {"agree": 3, "disagree": 0}, "mean_difference": -0.2, "mean_absolute_difference_as_percent_of_the_mean_size": 17.3, "mean_absolute_difference_in_changes_between_members_as_percent_of_their_mean_size": 37.5}, "LC-ωPBE-D3(BJ) against ωB97M-V": {"on_each_member's_sign": {"agree": 3, "disagree": 0}, "on_each_pair's_order": {"agree": 3, "disagree": 0}, "mean_difference": 0.933, "mean_absolute_difference_as_percent_of_the_mean_size": 20.1, "mean_absolute_difference_in_changes_between_members_as_percent_of_their_mean_size": 5.4}, "CCSD(T) against ωB97M-V": {"on_each_member's_sign": {"agree": 2, "disagree": 0}, "on_each_pair's_order": {"agree": 0, "disagree": 0, "too_close_to_tell": 1}, "mean_difference": 0.5, "mean_absolute_difference_as_percent_of_the_mean_size": 11.1, "mean_absolute_difference_in_changes_between_members_as_percent_of_their_mean_size": 116.7}}}, {"quantity": "the product's shortest bond from the centre to that ligand, in Å", "methods_and_checks": ["B3LYP-D4 in C-PCM water, with no outer waters. Each species' form was chosen by ωB97M-V, allowing for outer waters, and so needn't be its lowest without them, or in another method."], "members": [{"member": "Mo", "note": "In [MoO₂(H₂PO₄)₂(OH)(H₂O)]⁻.", "B3LYP-D4": 2.01}, {"member": "Te", "note": "In [TeO(H₂PO₄)₂(OH)₃]⁻.", "B3LYP-D4": 2.044}, {"member": "W", "note": "In [WO₂(H₂PO₄)₂(OH)(H₂O)]⁻.", "B3LYP-D4": 2.029}]}]}